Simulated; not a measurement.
{"formula": "InAlSe2", "space_group": "P-1", "property": "electric field gradients and quadrupole couplings", "method": {"name": "r²SCAN+rVV10", "program": "dft", "known_error": "In our tests on 74 crystals, 83 quadrupole couplings of various elements lay typically 10% from the measured ones, and within 25% four times in five, though small ones can be far off."}, "notes": ["The gradients are for atoms at rest. Vzz is the tensor's principal value of largest size. A coupling is the size of eQVzz/h, for the isotope's tabulated quadrupole moment Q (Stone, IAEA, INDC(NDS)-0833, 2021). A site's number counts its element's sites in the structure's order.", "Spin–orbit coupling is left out, which can move the gradients at and beside In. In our tests it moved some heavy elements' by next to nothing, and Bi's in Bi₂Se₃ by over half."], "caution": "Some of these results are doubtful; see the notes after them.", "values": {"sites": {"In": {"Vzz_1e21_V_per_m2": 3.99, "asymmetry": 0.87, "isotope": "115In", "quadrupole_coupling_size_MHz": 74.4, "highest_NQR_line_MHz": 11.6}, "Al": {"Vzz_1e21_V_per_m2": 0.62, "asymmetry": 0.94, "Vzz_axis": "at 53° to its shortest bond (to Se)", "isotope": "27Al", "quadrupole_coupling_size_MHz": 2.2, "highest_NQR_line_MHz": 0.588}, "Se1": {"Vzz_1e21_V_per_m2": -10.5, "asymmetry": 0.56}, "Se2": {"Vzz_1e21_V_per_m2": 6.08, "asymmetry": 0.91}}}, "structure": {"cell": {"a": 6.158, "b": 6.361, "c": 6.974, "alpha": 104.51, "beta": 102.56, "gamma": 118.33}, "sites": [["In", "2i", 0.2138, 0.1931, 0.4006], ["Al", "2i", 0.2534, 0.5153, 0.0002], ["Se", "2i", 0.1461, 0.6483, 0.2987], ["Se", "2i", 0.3254, 0.1712, 0.9962]], "relaxed_in": "r²SCAN+rVV10", "starting_structure": "a calculated one from the Alexandria database"}, "ground_state": {"method": "r²SCAN+rVV10", "program": "dft", "energy_above_hull_meV_per_atom": 62, "magnetic_order": "none"}, "notes_on_the_results": {"notes": ["By Löwdin's projections, Al's p orbital along the axis of Vzz holds 0.55 electrons, and the two across it 0.56 each on average. These counts move charge from anions to cations, so they compare only between sites with like neighbours, and to about 0.03 electron. In our tests an imbalance of under 0.2 electron followed the gradient poorly.", "Where the asymmetry is near 1, Vzz's sign and axis say little.", "The remaining notes are on the crystal's structure and ground state.", "The crystal lies 62 meV per atom above another structure of this formula, one from OQMD in space group I4/mcm.", "At its size, the gap in r²SCAN+rVV10 is typically 20 to 40% too narrow, by our tests, and can be under half the real one."]}, "run_times": {"this_property": ["r²SCAN+rVV10 single point with electric field gradients (8 atoms, 6×6×6 k-mesh): 9 s on 16 vCPUs (AMD EPYC).", "r²SCAN+rVV10 single point (8 atoms, 6×6×6 k-mesh): 11 s on 16 vCPUs (AMD EPYC).", "Together these used 5.3 vCPU-minutes."]}}